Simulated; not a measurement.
{"film": "amorphous In–Ga–Zn oxide (In:Ga:Zn = 3:1:2)", "defect": "one added H", "method": "Plane-wave PAW DFT in VASP 6.6.1, with the potentials In_d, Ga_d_GW, Zn, O and H, at 450 eV, in a periodic amorphous cell of about 72 metal atoms, made self-consistent at the one k-point (¼, ¼, ¼). Each run begins with a rough one in PBEsol, which in a charged cell gives a BRMIX warning, as it starts from neutral atoms. Every run is a single point at a structure that r²SCAN relaxed in our DFT code, in a cell that a learned potential had quenched. A defect's structure is a minimum from a search about one site. It needn't be the lowest there, nor its charge the stable one. The cell has one defect for about 100 O, and a uniform background cancels any charge. Its O are matched to the perfect film's by the least movement, which also names any vacant site, and a distance from the defect is from the nearest of that site and its H. r²SCAN and LAK are meta-GGAs, and HSE06 is a screened hybrid. A quadrupole coupling, as NMR sees it, is C_Q = eQV_zz/h, where V_zz is the largest principal value in size of the electric field gradient at the nucleus, with the atoms at rest and no spin. η is that tensor's asymmetry, from 0 to 1, and near 1 the sign of C_Q means little. Q is 2.85783 for ²H, −25.58 for ¹⁷O, 772 for ¹¹⁵In, 107 for ⁷¹Ga and 122 for ⁶⁷Zn, in mb (Pyykkö, Mol. Phys. 116, 1328, 2018), the last good to 8%. The cores are frozen, so their polarisation is left out. The atoms described are any H, any hydroxyl's O, the nearest metal to any H on metal and, where electrons are trapped, the nearby metal or pair of metals whose spheres gain most s electrons in r²SCAN. Beside an H, those must also match the metals that hold the electrons in our DFT code. If that leaves no O or no metal, the most changed one is added, which is that within 4 Å whose 1s level the defect moves most, up or down. In, Ga and Zn count as bonded to O within 2.65, 2.35 and 2.5 Å, and to H within 2.45, 2.2 and 2.25, and H to O within 1.3.", "film's_making": "The film is modelled by 7 cubic, periodic and stoichiometric cells of 168 atoms, with no surface and no hydrogen of their own. A learned potential cooled each from a melt, at 10 K/ps from 1,900 to 700 K, at no pressure. 1 more of this film's cells was dropped for beginning to crystallise. r²SCAN relaxed the cells to zero pressure, though a cube keeps a shear stress of about 1 GPa, and aged them: it put a vacancy (neutral, and +2) or a proton at each O, or a hydride beside each metal atom, relaxed, undid that and relaxed again, and kept any form that was over 0.04 eV lower with no O–O or metal–metal bond. A wider search can still find lower ones. A sputtered or ALD film isn't made so, and its structure may differ.", "known_errors": "Against PySCF's r²SCAN with all electrons in 11 small molecules, the gradients at In, Ga and Zn were on average 10 to 12% too small with the usual potentials, and 2 to 4% with semicore ones, which free the next s and p shells. With either they were about 4% too small at O, and 3% too large at H. In four cells of amorphous InGaZnO₄, semicore potentials raised In's by 10%, Ga's by 9% and Zn's by 4%. No value here is corrected for that. In five defects' cells with the usual potentials, a cutoff of 600 eV or four k-points moved an element's in r²SCAN by under 1% on average. No larger cell was tried, and no second code has repeated a film.", "lab_check": "Against seven measured couplings of Zn, Ga and O in crystalline oxides and hydroxides, r²SCAN's median miss was 20%, which misses our bar of 15%, LAK's 20% and HSE06's 18%. r²SCAN's were 20 to 26% too small at three Ga, 43% at the one Zn, and up to 17% too large at three O. With semicore potentials, which we tried afterwards, its median miss was 18%. We found none at In or H, or in a film.", "series": "Quadrupole couplings: added H atoms in amorphous In–Ga–Zn oxide (In:Ga:Zn = 3:1:2)", "cell": {"name": "cell 2, site 148", "atoms_with_no_defect": "In36 Ga12 Zn24 O96", "side_Å": 12.87, "film's_density_g/cm³": 6.19}, "charge": "+1", "hydrogen_is": "a hydroxyl", "atoms_within_4_Å_of_the_defect_or_described_below,_by_their_numbers_in_this_cell,_xyz_in_Å": "H 168: 0.00 0.00 0.00; O 162: -0.25 0.88 -0.38; O 144: 0.32 -1.04 1.34; Zn 61: -1.22 1.34 1.39; Ga 39: 1.33 1.97 -0.38; Zn 67: 0.53 -0.14 -2.60; O 148: -2.39 -0.30 1.28; O 149: 2.08 0.63 -1.69; O 128: 0.18 -2.07 -1.90; In 21: 0.89 -2.70 0.15; Ga 37: -1.29 -1.68 1.95; O 135: 2.57 1.25 0.86; In 18: 1.82 0.18 2.53; O 161: -0.11 1.23 2.96; In 7: -2.17 1.76 -1.75; Zn 48: 3.28 -0.24 -0.37; O 160: -2.16 2.55 0.22; O 105: 2.80 -1.87 0.42; O 117: 0.65 3.33 0.98; O 79: -0.79 1.34 -3.20; O 166: -1.78 -3.02 0.77; O 167: -3.51 0.07 -1.53; In 11: -3.54 -1.58 0.02; O 130: 1.62 3.26 -1.63", "nuclei": [{"nucleus": "²H of atom 168", "is": "a hydroxyl's H", "neighbours_(and_how_many_O_each_metal_has)": "nearest O at 0.992 and 1.72 Å; its O has Ga at 1.92 Å (5 O), Zn at 2.07 Å (4 O), In at 2.52 Å (5 O)", "C_Q_MHz": {"r²SCAN": 0.217, "LAK": 0.215, "HSE06": 0.218}, "η": {"r²SCAN": 0.04, "LAK": 0.05, "HSE06": 0.05}}, {"nucleus": "¹⁷O of atom 162", "is": "a hydroxyl's O", "neighbours_(and_how_many_O_each_metal_has)": "Ga at 1.92 Å (5 O), Zn at 2.07 Å (4 O), In at 2.52 Å (5 O); H at 0.992 Å", "from_the_defect_Å": 0.99, "in_the_perfect_film": "Ga at 1.86 Å (5 O), Zn at 1.98 Å (4 O), Zn at 2.16 Å (5 O), In at 2.21 Å (5 O)", "moved_from_there_Å": 0.32, "in_the_perfect_film_in_r²SCAN": {"C_Q_MHz": -3.1, "η": 0.8}, "C_Q_MHz": {"r²SCAN": -5.08, "LAK": -5.37, "HSE06": -5.1}, "η": {"r²SCAN": 0.52, "LAK": 0.51, "HSE06": 0.52}}, {"nucleus": "⁶⁷Zn of atom 61", "is": "the most changed metal within 4 Å", "neighbours": "O at 1.92, 1.93, 2.01 and 2.07 Å; nearest metal Ga at 3.07 Å", "from_the_defect_Å": 2.28, "in_the_perfect_film": "O at 1.98, 1.98, 2.01 and 2.01 Å; nearest metal Ga at 2.93 Å", "moved_from_there_Å": 0.41, "in_the_perfect_film_in_r²SCAN": {"C_Q_MHz": -15.5, "η": 0.16}, "C_Q_MHz": {"r²SCAN": -26.0, "LAK": -26.5, "HSE06": -27.3}, "η": {"r²SCAN": 0.54, "LAK": 0.56, "HSE06": 0.52}}], "other_atoms_within_4_Å": {"columns": "the atom (and its neighbours), its distance from the defect in Å, C_Q in MHz in the perfect film in r²SCAN, the same here in r²SCAN, LAK and HSE06, and η here in r²SCAN", "rows": ["O 144 (In2Ga) 1.72 4.61 4.02 3.85 4.18 0.47", "Ga 39 (5 O) 2.41 12.1 -15.1 -15.3 -15.5 0.45", "Zn 67 (4 O, was 5 O) 2.65 6.5 16.1 16.6 16.5 0.55", "O 148 (In2GaZn) 2.73 2.93 3.46 3.31 3.56 0.40", "O 149 (GaZn3) 2.75 -2.15 -2.37 -2.24 -2.42 0.20", "O 128 (In3Zn) 2.82 -1.33 1.35 1.27 1.42 0.70", "In 21 (5 O) 2.85 -172 -167 -164 -175 0.76", "Ga 37 (4 O) 2.88 12.7 12.1 12.1 12.7 0.96", "O 135 (InGaZn2) 2.99 -2.10 -2.07 -1.98 -2.22 0.64", "In 18 (6 O) 3.12 -251 -281 -280 -297 0.49", "O 161 (In3Zn) 3.21 2.34 2.08 1.98 2.10 0.63", "In 7 (5 O) 3.30 -246 -287 -284 -304 0.61", "Zn 48 (4 O) 3.31 -21.9 -21.8 -22.2 -22.8 0.94", "O 160 (In2Zn2) 3.35 -2.12 -2.61 -2.49 -2.71 0.14", "O 105 (In2Zn) 3.40 4.95 5.15 4.81 5.39 0.54", "O 117 (In2GaZn) 3.53 1.93 2.01 1.94 2.09 0.84", "O 79 (InGaZn) 3.56 -4.03 -4.36 -4.10 -4.63 0.46", "O 166 (In2Ga) 3.59 -3.13 -3.27 -3.04 -3.47 0.77", "O 167 (In3Ga) 3.83 -3.25 -3.44 -3.28 -3.60 0.91", "In 11 (6 O) 3.87 -245 -225 -224 -235 0.23", "O 130 (In2Ga) 3.99 5.08 5.41 5.12 5.62 0.35"]}, "run_times": ["r²SCAN ground state, with core levels and field gradients, in VASP, 2 runs (168 to 169 atoms): 483 to 549 s each on 16 vCPUs (AMD EPYC).", "LAK ground state, with core levels and field gradients, in VASP (169 atoms): 888 s on 16 vCPUs (AMD EPYC).", "HSE06 ground state, with core levels and field gradients, in VASP (169 atoms): 3,026 s on 16 vCPUs (AMD EPYC)."]}